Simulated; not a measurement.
{"formula": "Sc4C3", "space_group": "I-43d", "property": "point defect", "of": {"defect": "interstitial C"}, "method": {"name": "HSE06 supercell at one k-point, with the atoms held where r²SCAN left them after a search in PBEsol, and corrected for its size", "program": "VASP 6.6.1, with our DFT code for the band gap and the permittivities, our DFT code for the step to the valence-band top, and pydefect 0.10.1 for the correction", "known_error": "This sort of defect wasn't checked systematically, but donors' levels deeper than 0.1 eV were 0.3 eV from measured ones on average, and anion vacancies' 0.5 eV. Any check of this hybrid's levels against measurement, here or in the notes, used r²SCAN's step from the supercell's highest filled level to the valence-band top. None was repeated with the hybrid's own step, which is used here. That step is calculated in our DFT code, and is taken to be the same in VASP."}, "notes": ["Each charge's spin was chosen in PBEsol, at a k-point that splits degenerate levels, so a higher one may be the true one. Only the nearest neighbours are listed, so longer bonds may be left out.", "The remaining notes are on the crystal's structure and ground state.", "In an intermetallic compound, boride, carbide or silicide of a transition metal, the gap in r²SCAN can be too wide as well as too narrow."], "caution": "Some of these results are doubtful; see the notes after them.", "values": {"host_band_gap_eV": 1.01, "stable_charges": null, "transition_levels": [{"charges": "-1/-2", "above_valence_band_eV": 0.18, "below_conduction_band_eV": 0.83}]}, "structure": {"cell": {"a": 7.203}, "sites": [["Sc", "16c", 0.0491, 0.0491, 0.0491], ["C", "12a", 0.375, 0, 0.25]], "relaxed_in": "r²SCAN", "starting_structure": "a calculated one from the Materials Project"}, "ground_state": {"method": "r²SCAN", "program": "our DFT code", "energy_above_hull_meV_per_atom": 0, "magnetic_order": "none"}, "notes_on_the_results": {"notes": ["Charges from +4 to −2 were calculated, in a supercell of 56 atoms whose images lie 10.2 Å apart. There, at one mean-value k-point, away from Γ, VASP relaxed a range of defect structures with PBEsol, and then, with r²SCAN, the best at each charge that the defect held. A relaxation stops, often at its first step in the second functional, once it is predicted to gain under 4 meV more in the first or 8 meV in the second, and that gain is counted. One that runs out of steps may have up to 50 meV left. The size correction (after Kumagai and Oba) uses a static permittivity of 52.", "VASP then ran HSE06 on six of the defect's structures and on the perfect cell, with the atoms held. Those are the states that were stable in r²SCAN or might become so, and the hybrid hasn't tested any other charge. The valence-band top is the perfect cell's highest level, moved by HSE06's own step from its k-point to the true top, and the gap of 1.0 eV is HSE06's by our DFT code. The step from the perfect cell's highest filled level to the valence-band top is 0.75 eV, by two HSE06 runs in our DFT code on r²SCAN's structures: the perfect supercell at its one k-point, and the crystal's own cell on a k-mesh. Having only one k-point shifts that level, usually downwards through the exact exchange, and counting the step from it cancels that error.", "A charge of +1 isn't counted, since its last carriers may belong to the host, and stay near the defect only in so small a cell. But it may be a real state of the defect.", "At a charge of 0 it was run only without spin, between two states that have spin. So a lower state there may have been missed, and the level that skips it isn't settled.", "As the Fermi level rises through the gap, the defect's charge seems to go from +1 to −1, then −2. (+1/−1) isn't settled, and came out 0.04 eV above the valence-band top and 0.97 eV below the conduction-band bottom. It takes more than one electron at once, but there the charge 0 lies 0.04 eV higher, so near that a negative U isn't shown. (−1/−2) lies 0.18 eV above the valence-band top and 0.83 eV below the conduction-band bottom.", "At a charge of +1, with one unpaired electron and 54% of the atoms' spin on two C and two Sc, it has 1 C at 1.33 Å. At a charge of −1, with one unpaired electron and 51% of the atoms' spin on two C and two Sc, it has 1 C at 1.39 Å. At a charge of −2, it has 1 C at 1.43 Å.", "At a charge of +2, HSE06 leaves a force of 1.9 eV/Å, net of any in the perfect cell, on an atom of a localised state that misses being stable by 0.09 eV, so that state might gain up to some tenths of an eV by relaxing.", "Its structures include those of a second search, for the crystal's doping limits, which chooses its own starting structures and charges. That search found the best at a charge of +2. Each of those new best structures, as PBEsol had it, was also relaxed at the charges beside its own, which gave no clearly lower state in which the defect holds its charge. Such a structure was kept in place of the first search's only if r²SCAN put it over 0.05 eV lower, both with and without the size correction and the band edges' moves. Where the hybrid ran a charge at which such a structure had replaced one of nearly the same energy, it ran both, and took the lower by its own energies."]}, "run_times": {"this_property": ["Our DFT code, r²SCAN single point (14 atoms, 4×4×4 k-mesh): 8 s on 4 vCPUs (AMD EPYC).", "Our DFT code, HSE06 single point with band energies (14 atoms, 5×5×5 k-mesh, bands at 2 k-points): 63 s on 16 vCPUs (AMD EPYC).", "Our DFT code, r²SCAN single point with band energies (14 atoms, 5×5×5 k-mesh, bands at 4 k-points): 8 s on 4 vCPUs (AMD EPYC).", "Our DFT code, r²SCAN DFPT Γ-point phonons, permittivity and Born charges with their ground state (14 atoms, 6×6×6 k-mesh, 10×10×10 k-mesh for the density and further k-points of its own for the field's response): 57 s on 16 vCPUs (AMD EPYC).", "pydefect, finite-size charge corrections, 42 runs: 2 to 4 s each on 4 vCPUs, summing to 90 s.", "Our DFT code, HSE06 single point of the perfect supercell for the step to the valence-band top (56 atoms, 1 k-point): 11 s on 16 vCPUs (Intel Xeon).", "Our DFT code, HSE06 single point with band edges for the step to the valence-band top (14 atoms, 125 k-points): 17 s on 16 vCPUs (Intel Xeon).", "A calculation may also rest on runs that weren't added for it.", "Its runs, timed or not, include those on the perfect crystal, and the semilocal search for the defect's structures."]}}